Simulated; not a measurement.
{"stack_from_the_bottom_up": "Mo(110) | 7 atomic planes of Ta(110) | Mo(110)", "subject": "The electrical resistance and the adhesion of a thin crystalline layer between two conductors, as at the floor of a via in a chip's wiring.", "series": ["Conductors on both sides of 7 atomic planes of Ta(110) (what changes is the conductor, and with it the match of the lattices)", "Films of Ta(110) between two crystals of Mo(110) (what changes is the film's thickness)"], "method": {"structure": "Plane-wave PAW r²SCAN in our DFT code, at 0 K, with a smooth cutoff centred on 450 eV and no spin–orbit coupling. The slab has 68 atoms and 29 Å², with vacuum beyond it and a dipole correction. Its crystals share one plane lattice, at which each bulk was relaxed along the normal. Each lead's outer planes keep that bulk's spacing, and the upper ones move as one block. The rest was relaxed with 30 k-points in the plane and 0.2 eV of Gaussian smearing, without spin.", "search": "The learned potentials PET-MAD-XS and PET-MAD proposed forms, in 360 relaxations and short anneals. Those varied each crystal's translation and twin, and the number of each lead's atoms at its face (by whole formula units), which come from or go to its bulk. 2 of 2 independent searches ended within 0.01 J/m² of PET-MAD's lowest. r²SCAN relaxed 1 form, and the lowest that kept both leads' crystals whole is given. The faces, their terminations and orientation, and the repeat were chosen, and not searched. The interfaces were kept sharp, so mixing and reaction weren't tried.", "resistance": "Landauer transmission at zero bias between two semi-infinite perfect crystals, from plane-wave PAW DFT in our DFT code, in r²SCAN, PBEsol and LAK (the meta-GGA of Lebeda, Aschebrock and Kümmel), all on one structure. The junction's potential comes from a slab of 108 atoms, with about 15 Å or more of each crystal, k-points that span 38 Å or more, a Gaussian smearing of 0.1 eV and no search for lower electronic states. Each crystal's potential comes from a bulk run of its own. The plane waves fade out smoothly around 450 eV in r²SCAN, 300 eV in PBEsol and 570 eV in LAK. The conductance per area, G, is averaged over the electrons' energies at 300 K, with the atoms at rest, and is summed over 164 inequivalent k-points in r²SCAN, on a fixed mesh of 18×18. With G₁ and G₂ the perfect crystals' ballistic conductances, the specific resistance is 1/G − (1/G₁ + 1/G₂)/2, a formula that takes the arriving electrons' directions to be randomised. 1 fΩ m² is 10⁻¹⁵ Ω m².", "adhesion": "The work of adhesion parts two materials. A bare lead is left with a perfect, pure face, for which any atoms come from or go to its bulk, and a film stays on its other side. The stack has the same layers from both ends, so only its upper side was parted. Each half keeps the stack's plane lattice, and was shaken and relaxed by r²SCAN, with no search for reconstructions. The energies are single points with 58 k-points and 0.15 eV of smearing, extrapolated to none, each with a search for lower electronic states, which tries other magnetic orders in r²SCAN only. PBEsol and RPBE use r²SCAN's structures, scaled evenly to their own mean volume of the two leads."}, "checks_and_errors": {"resistance": "This method missed its lab check. On sharp joins of 27 pairs of elemental metals, the main method differed from the resistances measured in cold, mostly sputtered multilayers by a factor of 1.8 on average, with 16 too high, and several off by over threefold. A magnet counted by a quarter of the sum of its two spins' resistances. Without the 4 pairs that mix most in those samples the mean factor was 1.6. Where two pairs' measurements differ by over 75%, it ordered them rightly 83% of the time. Through a layer of h-BN it was many orders of magnitude under the one measurement, whose transferred sheet may not have been in clean contact. We found no usable measurement for a conducting liner, a residue or a compound's join. As a second code, SIESTA with TBtrans repeated 88 of our smaller junctions in PBEsol, on the same structures and by the same formula. Of those, 53 had a liner or residue, and 81 were drawn at random. It gave no result on 2 more. It hadn't finished 2 more. Our DFT code's whole resistance differed from SIESTA's by a median 1.9%, and by at most 17%.", "adhesion": "Works of adhesion missed our lab check, on 12 similar pairs, nearly all with Cu. Clean cells at 0 K differed from the measurements, most of which were made hot, by 99% of their size on average (10 too high).", "our_tests_of_these_stacks": "In 12 stacks, longer leads with refined k-points moved the resistance by under 4%, but by 9% through graphene. In eight, denser k-points moved the work by under 1%. Relaxing 4 Å more of each lead moved the work by up to 3%, and the resistance by up to 4% in six joins and by 5, 9 and 21% through three crystalline films. In 11 such stacks drawn at random, a search of twice the effort from another seed found a form over 0.01 J/m² lower once, by 0.08 J/m². The match matters more: Mo(001) | TiN(001) | Mo(001) had about three times the resistance and twice the adhesion with Mo[100] along TiN[110], atom for atom, as with their cube axes aligned, at 8:9 cells.", "limits": "The film has no vacancies or grain boundaries, and its atoms are at rest, so it lacks a real film's own resistivity, and its resistance needn't rise with its thickness. A real liner is often amorphous, off its formula or oxidised. A small repeat has no widely spaced misfit dislocations, and fixes the crystals' orientation and strain."}, "layers_in_r²SCAN": {"lower Mo": {"crystal": "bcc", "surface_cells": 4, "principal_strains_in_the_plane_percent": [1.6, 1.6], "strain_along_the_normal_percent": -1.4}, "Ta": {"crystal": "bcc", "surface_cells": 4, "principal_strains_in_the_plane_percent": [-3.1, -3.1], "height_from_its_lowest_atom_to_its_highest_A": 14.5, "mean_and_largest_distance_of_an_atom_from_its_crystal's_site_A": [0.0, 0.0], "least_angle_between_its_closest_rows_and_those_of_the_crystal_below_deg": 0}, "upper Mo": {"crystal": "bcc", "surface_cells": 4, "principal_strains_in_the_plane_percent": [1.6, 1.6], "strain_along_the_normal_percent": -1.4, "least_angle_between_its_closest_rows_and_those_of_the_crystal_below_deg": 0}, "atoms_added_to_the_lower_and_the_upper_lead's_perfect_face": [0, 0]}, "resistance": {"by_method": {"r²SCAN": {"specific_resistance_fOhm_m2": 0.791, "conductance_per_fOhm_m2": 0.5957, "perfect_crystal's_ballistic_conductance_per_fOhm_m2": 1.13, "percent_of_channels_reflected": 47.1, "change_in_the_resistance_on_every_other_k_point_percent": -4.4}, "PBEsol": {"specific_resistance_fOhm_m2": 0.74, "conductance_per_fOhm_m2": 0.6266, "perfect_crystal's_ballistic_conductance_per_fOhm_m2": 1.17, "percent_of_channels_reflected": 46.4, "program's_estimate_of_the_k_sum's_error_in_the_conductance_percent": 0.7}, "LAK": {"specific_resistance_fOhm_m2": 0.814, "conductance_per_fOhm_m2": 0.5751, "perfect_crystal's_ballistic_conductance_per_fOhm_m2": 1.08, "percent_of_channels_reflected": 46.8, "change_in_the_resistance_on_every_other_k_point_percent": -1.4}}, "range_across_methods_as_percent_of_their_mean": 9.5, "what_it_adds_to_a_via_of_10_by_10_nm_in_r²SCAN_ohm": 7.91}, "adhesion": {"Ta | upper Mo": {"work_of_adhesion_J_m2": {"r²SCAN": 5.99, "PBEsol": 6.14, "RPBE": 5.24}, "work_functions_of_the_parted_faces_in_r²SCAN_eV": {"lower half": 4.97, "upper half": 4.44}}}, "the_last_work_in_two_codes_by_r²SCAN_on_the_relaxation's_k_points_J_m2": {"VASP": 6.03, "our DFT code": 6.01}, "with_copper_for_comparison": {"Cu(111) | 7 atomic planes of Ta(110) | Cu(111)": {"specific_resistance_fOhm_m2": {"r²SCAN": 1.42, "PBEsol": 1.27, "LAK": 1.7}, "work_of_adhesion_J_m2": {"r²SCAN": 3.49, "PBEsol": 3.61, "RPBE": 2.77}}}, "bonds_and_charges_in_r²SCAN": {"lower Mo | Ta": {"spacing_of_the_two_first_layers_A": 2.27, "their_ranges_of_heights_A": [0.0, 0.0], "pairs_of_the_two_materials": {"Mo-Ta": {"shortest_A": 2.77, "within_3.48_A": {"per_nm2": 55.2, "mean_A": 2.99}}}, "atoms_at_the_interface": {"lower Mo": {"Mo": {"atoms": 4, "mean_bader_charge_e": -0.16}}, "Ta": {"Ta": {"atoms": 4, "mean_bader_charge_e": 0.16}}}}, "Ta | upper Mo": {"spacing_of_the_two_first_layers_A": 2.27, "their_ranges_of_heights_A": [0.0, 0.0], "pairs_of_the_two_materials": {"Ta-Mo": {"shortest_A": 2.77, "within_3.48_A": {"per_nm2": 55.2, "mean_A": 2.99}}}, "atoms_at_the_interface": {"Ta": {"Ta": {"atoms": 4, "mean_bader_charge_e": 0.16}}, "upper Mo": {"Mo": {"atoms": 4, "mean_bader_charge_e": -0.16}}}}, "the leads' deeper relaxed planes": {"lower Mo": {"Mo": {"atoms": 8, "mean_bader_charge_e": 0.0}}, "upper Mo": {"Mo": {"atoms": 8, "mean_bader_charge_e": 0.0}}}, "net_bader_charge_e_per_nm2": {"lower Mo": -2.3, "Ta": 4.5, "upper Mo": -2.3}}, "structure": {"about": "The relaxed slab. Its first 8 atoms and its next 8 are perfect crystal, which the lower and the upper lead continue.", "cell_A": [[5.5462, 0.0, 0.0], [-1.8488, 5.229, 0.0], [0.0, 0.0, 50.0]], "atoms_A": [["Mo", 0.0, 0.0, 8.696], ["Mo", -0.924, 2.615, 8.696], ["Mo", 2.773, 0.0, 8.696], ["Mo", 1.849, 2.615, 8.696], ["Mo", 0.924, 1.307, 6.5], ["Mo", 0.0, 3.922, 6.5], ["Mo", 3.698, 1.307, 6.5], ["Mo", 2.773, 3.922, 6.5], ["Mo", 1.85, 2.612, 40.871], ["Mo", 2.774, -0.002, 40.871], ["Mo", -0.923, 2.612, 40.871], ["Mo", 0.001, -0.002, 40.871], ["Mo", 2.774, 3.919, 43.066], ["Mo", 3.699, 1.305, 43.066], ["Mo", 0.001, 3.919, 43.066], ["Mo", 0.926, 1.305, 43.066], ["Mo", 0.925, 1.307, 15.271], ["Mo", 0.0, 3.921, 15.271], ["Mo", 3.698, 1.307, 15.27], ["Mo", 2.774, 3.921, 15.27], ["Mo", 1.849, 2.614, 13.098], ["Mo", 2.774, 0.0, 13.098], ["Mo", -0.924, 2.614, 13.098], ["Mo", 0.0, 0.0, 13.098], ["Mo", 2.773, 3.921, 10.901], ["Mo", 3.698, 1.307, 10.901], ["Mo", 0.0, 3.921, 10.901], ["Mo", 0.925, 1.307, 10.901], ["Ta", 1.849, 2.614, 17.537], ["Ta", 2.773, -0.001, 17.537], ["Ta", -0.925, 2.614, 17.537], ["Ta", 0.0, 0.0, 17.537], ["Ta", 0.924, 1.307, 19.95], ["Ta", -0.001, 3.922, 19.95], ["Ta", 3.697, 1.307, 19.951], ["Ta", 2.773, 3.922, 19.951], ["Ta", 0.0, 0.0, 22.364], ["Ta", -0.924, 2.614, 22.364], ["Ta", 2.772, 0.0, 22.364], ["Ta", 1.848, 2.614, 22.364], ["Ta", 2.773, 3.921, 24.784], ["Ta", 3.697, 1.307, 24.784], ["Ta", 0.0, 3.921, 24.785], ["Ta", 0.924, 1.307, 24.785], ["Ta", 1.849, 2.614, 27.205], ["Ta", 2.773, -0.001, 27.204], ["Ta", -0.925, 2.614, 27.204], ["Ta", -0.001, 0.0, 27.204], ["Ta", 0.924, 1.307, 29.618], ["Ta", -0.001, 3.921, 29.618], ["Ta", 3.697, 1.307, 29.618], ["Ta", 2.772, 3.921, 29.618], ["Ta", -0.001, 0.0, 32.032], ["Ta", -0.925, 2.614, 32.032], ["Ta", 2.771, 0.0, 32.032], ["Ta", 1.847, 2.614, 32.032], ["Mo", 2.772, 3.922, 34.297], ["Mo", 3.696, 1.307, 34.297], ["Mo", -0.001, 3.922, 34.298], ["Mo", 0.923, 1.307, 34.298], ["Mo", -0.001, -0.001, 36.47], ["Mo", -0.925, 2.614, 36.47], ["Mo", 2.772, -0.001, 36.47], ["Mo", 1.848, 2.614, 36.47], ["Mo", 0.924, 1.306, 38.666], ["Mo", 0.0, 3.921, 38.666], ["Mo", 3.697, 1.306, 38.666], ["Mo", 2.773, 3.921, 38.666]]}, "run_times": ["r²SCAN relaxation of a bulk crystal, in our DFT code, 2 runs (1 atoms): 4 to 5 s each on 8 vCPUs (AMD EPYC).", "r²SCAN relaxation of the bulk crystals on their common plane lattice, in our DFT code (1 atoms): 39 s on 16 vCPUs (AMD EPYC).", "search for the stack's forms with the learned potentials PET-MAD-XS and PET-MAD, 2 runs (68 atoms): 268 to 309 s each on 16 vCPUs (AMD EPYC).", "r²SCAN relaxation of the stack, in our DFT code (68 atoms): 959 s on 16 vCPUs (Intel Xeon 6975P-C).", "r²SCAN single point, in our DFT code, 3 runs (20 to 68 atoms): 434 to 3,786 s each on 16 vCPUs (AMD EPYC 9755, Intel Xeon 6975P-C).", "r²SCAN relaxation of one of the parted halves, in our DFT code, 2 runs (20 to 48 atoms): 52 to 260 s each on 16 vCPUs (Intel Xeon, Intel Xeon 6975P-C).", "PBEsol relaxation of a bulk crystal, in our DFT code (1 atoms): 6 s on 8 vCPUs (AMD EPYC).", "PBEsol single point, in our DFT code, 3 runs (20 to 68 atoms): 242 to 1,175 s each on 16 vCPUs (Intel Xeon 6975P-C).", "RPBE relaxation of a bulk crystal, in our DFT code (1 atoms): 6 s on 8 vCPUs (AMD EPYC).", "RPBE single point, in our DFT code, 3 runs (20 to 68 atoms): 297 to 1,593 s each on 16 vCPUs (AMD EPYC 9755, Intel Xeon 6975P-C).", "r²SCAN transmission in our DFT code (108 atoms): 76 s on one H100.", "PBEsol transmission in our DFT code, 2 runs (108 atoms): 47 to 197 s each on one H100.", "LAK transmission in our DFT code (108 atoms): 107 s on one H100."]}